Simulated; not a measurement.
{"formula": "Ba3YB9O18", "space_group": "P6_3/m", "property": "Seebeck coefficient against doping and temperature", "of": {"carriers": "holes"}, "method": {"name": "Boltzmann equation at a constant relaxation time, on HSE06's bands with spin–orbit coupling, as our own script fitted them to its levels and r²SCAN's", "program": "The DFT code and BoltzTraP2 26.3.1", "known_error": "In our only tests with gaps over 1 eV in r²SCAN, on three oxides and TiCoSb, whose gaps reach 2.2 eV, it fell short of all 14 measured coefficients, typically by a third. Our checks add no k-points between the lines that a note describes, so a value can occasionally be off by several times what they show, above all where many bands cross near an edge, as in a supercell."}, "notes": ["Each mass is that of one parabolic band with as many holes and the same conductivity or Seebeck coefficient.", "While one sign of carrier conducts, the coefficient depends on how the relaxation time changes with energy, and not on its length. The second set of values has scattering in proportion to the density of states, which in doped crystals missed measurements by more, nearly always falling short, and sometimes had the wrong sign.", "The highest power factor is sought among the dopings of 10¹⁷ to 10²¹ per cm³ that give the coefficient the carriers' own sign, and leave the Fermi level within 0.5 eV of the gap.", "Doping only moves the Fermi level in the static crystal's bands, which is crude at 10²¹ per cm³. Phonon drag and polarons are left out, and whether the crystal can be so doped or so heated isn't calculated.", "The remaining notes are on the crystal's structure and ground state.", "The gap in r²SCAN is typically 20 to 30% too narrow, by our tests."], "caution": "Some of these results are doubtful; see the notes after them.", "structure": {"cell": {"a": 7.215, "c": 16.859}, "sites": [["Ba", "2a", 0, 0, 0.25], ["Ba", "4f", "1/3", "2/3", 0.1303], ["Y", "2b", 0, 0, 0], ["B", "6h", 0.4951, 0.1165, 0.25], ["B", "12i", 0.1647, 0.4495, 0.5824], ["O", "6h", 0.0814, 0.4143, 0.25], ["O", "6h", 0.458, 0.2905, 0.25], ["O", "12i", 0.0042, 0.2495, 0.5828], ["O", "12i", 0.1234, 0.62, 0.5816]], "relaxed_in": "r²SCAN", "starting_structure": "a measured one from the Crystallography Open Database"}, "values": {"net_doping_per_cm3": [1e+18, 1e+19, 1e+20, 1e+21], "seebeck_coefficient_microvolt_per_K": {"300 K": [706, 508, 310, 117], "600 K": [754, 556, 357, 156], "900 K": [779, 581, 382, 181]}, "seebeck_coefficient_with_scattering_by_density_of_states_microvolt_per_K": {"300 K": [686, 488, 293, 133], "600 K": [766, 568, 370, 175], "900 K": [787, 588, 389, 187]}, "seebeck_coefficient_by_axis_microvolt_per_K": {"a": {"300 K": [706, 508, 310, 117], "600 K": [754, 555, 357, 155], "900 K": [778, 579, 381, 180]}, "c": {"300 K": [null, null, null, null], "600 K": [null, null, null, null], "900 K": [null, null, null, null]}}, "conductivity_over_relaxation_time_1e18_per_ohm_m_s": {"300 K": [0.0053, 0.053, 0.52, 4.4], "600 K": [0.0039, 0.039, 0.38, 3.4], "900 K": [0.0031, 0.031, 0.31, 2.8]}, "conductivity_over_relaxation_time_by_axis_1e18_per_ohm_m_s": {"a": {"300 K": [0.008, 0.079, 0.78, 6.5], "600 K": [0.0058, 0.058, 0.57, 5.1], "900 K": [0.0047, 0.046, 0.46, 4.2]}, "c": {"300 K": [null, null, null, null], "600 K": [null, null, null, null], "900 K": [null, null, null, null]}}, "fermi_level_below_the_valence_band_top_eV": {"300 K": [-0.16, -0.1, -0.04, 0.04], "600 K": [-0.37, -0.25, -0.13, 0.01], "900 K": [-0.58, -0.41, -0.23, -0.03]}, "conductivity_mass_in_electron_masses": {"300 K": [5.3, 5.3, 5.4, 6.5], "600 K": [7.3, 7.3, 7.3, 8.2], "900 K": [9.0, 9.0, 9.1, 10]}, "seebeck_mass_in_electron_masses": {"300 K": [5.2, 5.2, 5.1, 4.4], "600 K": [3.8, 3.8, 3.7, 3.2], "900 K": [3.0, 3.0, 3.0, 2.7]}, "highest_power_factor_over_relaxation_time_1e10_W_per_m_K2_s": {"300 K": 7.3, "600 K": 8.8, "900 K": 9.3}, "doping_at_that_power_factor_per_cm3": {"300 K": 4e+20, "600 K": 7e+20, "900 K": 9e+20}, "seebeck_coefficient_at_that_power_factor_microvolt_per_K": {"300 K": 184, "600 K": 193, "900 K": 195}, "gap_of_these_bands_eV": 7.07}, "ground_state": {"method": "r²SCAN", "program": "dft", "energy_above_hull_meV_per_atom": 8, "magnetic_order": "none"}, "notes_on_the_results": {"notes": ["The holes are so heavy that they may hop rather than move in bands, which the calculation assumes.", "The bands are r²SCAN's, corrected by a fit to HSE06's own levels at 24 k-points. Near the edges the fit misses a point that is left out of it by about 5 meV, on average.", "The bands have a gap of 7.07 eV.", "The sums count the calculated bands' states within 1.2 eV of the band edges, with BoltzTraP2's limit on the Fermi function's argument (fd._FD_XMAX) set to 60. For the second set, our script finds the mean squared velocity at each energy in bins of 0.005 meV, on up to eight randomly shifted k-meshes.", "BoltzTraP2 interpolated the bands from 70 k-points that symmetry leaves distinct, and misses further points near the edges by about 2 meV. The crystal's lattice planes lie up to 16.9 Å apart, so each k-point near a band edge was put on a line of 12 across the zone, at right angles to those planes. As a check, the sums were repeated with lines of half as many, and with a Fourier series that is smoother from one line to the next, each time with other random shifts. That changes the given tables of Seebeck coefficients and conductivities by 5% or less, with a coefficient's size taken as at least 86 μV/K and at most 500. Any that it changes by over 5%, or doesn't give, is null, as is an axis's coefficient wherever its conductivity is. So is any mass or power factor that rests on one, or itself changes by over 10%, or whose best doping isn't settled. The values along an axis are null wherever it conducts under 2% as well as the best, since the fit's errors of a few meV can exceed the bands' own dispersion along it.", "The values without an axis are for grains of all orientations side by side. It can conduct under 5% as well along c as it does at best, so the coefficient there is of little use."]}, "run_times": {"this_property": ["r²SCAN+SOC single point with band energies, 4 runs (62 atoms, 32 k-points): from 42 s (bands at 3 k-points) to 2.3 min (bands at 24 k-points) on 16 vCPUs (Intel Xeon), summing to 5.9 min.", "Gaussian-process model of a hybrid's correction to the bands, 3 runs: 1 s each on 4 vCPUs (Intel Xeon), summing to 3 s.", "HSE06+SOC single point with band energies, 4 runs (62 atoms, 9 k-points, light settings): from 16 min (bands at 3 k-points) to 22 min (bands at 6 k-points) on 8 vCPUs, summing to 79 min.", "r²SCAN+SOC single point with band energies, 2 runs (62 atoms, 32 k-points, bands at 27 k-points): 1.9 to 3.2 min each on 16 vCPUs (Intel Xeon).", "BoltzTraP2, band interpolation and Boltzmann transport, 3 runs (62 atoms, 39 bands): from 19 s (40 irreducible k-points) to 25 s (70 irreducible k-points) on 4 vCPUs (AMD EPYC), summing to 64 s.", "Together these used 14 vCPU-hours."]}}